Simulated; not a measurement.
{"step": "C• + H₂S → C–SH + H", "site": "a dangling bond on C, backed by three C (a C on a Si site of the top layer)", "place": "0.9 Å into the 4H-SiC from interface 1, the Si face, (0001), of 4H-SiC under SiO₂", "stack": "SiO₂ on the polar faces of 4H-SiC (model 4)", "series": ["a molecule that passivates one dangling bond and frees an H atom (at H183, a dangling bond on C, backed by three C (a C on a Si site of the top layer)) in a stack of SiO₂ on the polar faces of 4H-SiC (model 4), by the molecule"], "model": "The clean cell has 280 atoms and is 11.1 × 11.1 Å in the plane. It repeats 15 Å of 4H-SiC and 11 Å of amorphous SiO₂, with no vacuum. In the plane the 4H-SiC has r²SCAN's lattice constant (a = 3.078 Å). The film is one small, fully bonded network of about 2.3 g/cm³, which stands in for the glass. Interface 1 has 11 Si–O bonds to the film, with one C adatom on a hollow between three Si (the H3 site) and one C atom on a Si site of the top plane. Interface 2 has six C–Si and three C–O bonds to the film. The cell is one of 48 networks that were annealed by switching bonds under a model of springs, with eight H atoms on chosen sorts of site. The learned potential PET-MAD relaxed the lowest, and r²SCAN chose among eight for a low energy, a clean gap, a small field in the channel and a usual density. The cell was aged until 47 anneals and pushes with PET-MAD proposed nothing that r²SCAN put 0.01 eV lower. r²SCAN then relaxed its atoms and its period. A real interface has many local structures, and this is only one.", "method": "Plane-wave PAW DFT in our DFT code, with waves that fade out about a cutoff of 510 eV and end at 561, the one k-point (¼, ¼, ¼) and 0.01 eV of Gaussian smearing. A model of springs sketched routes for this step, with its possible partners and the sides from which they meet. A learned potential followed those, and proposed 4 routes. The meta-GGA r²SCAN took a single point at each one's top, and relaxed the ends of each, with all atoms free in a fixed lattice. It ran a climbing-image nudged elastic band of five inner images on 2 of them, and the one with about the lowest top is given, with a preference for the named bonds and for low ends. The screened hybrid HSE06 then relaxed that route's ends and band again. The values in the double range-separated hybrid HISS and the long-range corrected hybrid LC-ωPBE are single points on HSE06's structures. The values in r²SCAN+rVV10 and the GGA RPBE are single points on r²SCAN's structures. The periodic images of each stage's fitted dipole are removed by this study's own model of layered dielectrics. Every functional's start, top and end were solved with a search for lower electronic states. This is one step at one site of one model, and another mechanism can be lower. The energies have no vibrations, tunnelling or temperature.", "known_errors": "Against 10 measured activation energies of H₂'s reaction with dangling bonds and of the H's loss, with zero-point terms, HSE06 was 0.35 eV off on average (16% of their size). That missed our marks, but beat predicting no change between like cases. The others' mean misses were: HISS 0.36 eV (17%), r²SCAN 0.39 eV (18%). At the Si and Ge of a channel, its barriers counted from H₂ in the gas were on average 0.33 eV too low (21%), and its energies to free an H atom 0.48 eV too high (18%). Some of the measured barriers count from H₂ dissolved in the oxide, which could move that first error by 0.1 eV (6%) either way. Those are all in Si, SiGe, SiC or SiO₂, and no other material's, passivant's or step's energy was checked. In 162 cases drawn at random, a wider search from another seed found a top over 0.1 eV lower in r²SCAN for 11, by up to 1.05 eV (65% of its barrier). In 124 cases, VASP's r²SCAN barrier on the same structures differed by 0.01 eV on average (0.9%). A site alone was relaxed once from the clean stack's structure, with no search for lower forms. ", "notes": ["In HSE06 and r²SCAN the H that is given off ends bonded to Si171, and not as a free atom."], "conventions": "The reaction energy is the end's less the start's. Each is this route's own local minimum, with the reactants or the products side by side, and their lowest form can lie well under it. Atoms keep their numbers in the clean stack, but for added ones and the site's own H, which follow those, and z runs across the layers. Each near atom is given in one periodic image, so a bond may cross the cell's edge. An IAO charge is an atom's charge in our DFT code's intrinsic atomic orbitals.", "bonds_in_HSE06": {"broken": ["Si171–C181", "S281–H283"], "formed": ["C169–S281", "Si171–H283"]}, "barrier_eV": {"HSE06": 1.02, "HISS": 1.05, "LC-ωPBE": 0.97, "r²SCAN": 1.03, "r²SCAN+rVV10": 1.0, "RPBE": 1.12}, "reverse_barrier_eV": {"HSE06": 2.32, "HISS": 2.53, "LC-ωPBE": 2.56, "r²SCAN": 2.3, "r²SCAN+rVV10": 2.27, "RPBE": 2.21}, "reaction_energy_eV": {"HSE06": -1.3, "HISS": -1.48, "LC-ωPBE": -1.59, "r²SCAN": -1.27, "r²SCAN+rVV10": -1.27, "RPBE": -1.09}, "eV over the neutral dangling bond alone and H₂S in the gas": {"start": {"HSE06": 1.5, "HISS": 1.36, "LC-ωPBE": 1.36, "r²SCAN": 1.17, "r²SCAN+rVV10": 0.77, "RPBE": 2.27}, "top": {"HSE06": 2.52, "HISS": 2.41, "LC-ωPBE": 2.33, "r²SCAN": 2.21, "r²SCAN+rVV10": 1.77, "RPBE": 3.39}, "end": {"HSE06": 0.2, "HISS": -0.12, "LC-ωPBE": -0.24, "r²SCAN": -0.09, "r²SCAN+rVV10": -0.5, "RPBE": 1.18}}, "agreement_of_the_functionals": {"spread_of_the_barrier": "0.15 eV, or 15% of HSE06's barrier", "all_give_the_reaction_energy_one_sign": true}, "paths": {"HSE06": {"distance_along_it_angstrom": [0.0, 1.53, 2.73, 3.85, 5.53, 7.48, 8.96], "uncorrected_energy_eV": [0.0, 0.11, 0.17, 1.02, 0.95, 0.86, -1.3], "lengths_angstrom": {"C169–S281": [3.19, 2.75, 2.59, 1.81, 1.81, 1.81, 1.81], "Si171–C181": [1.99, 1.99, 1.99, 1.99, 1.99, 2.01, 2.79], "Si171–H283": [4.52, 5.31, 5.72, 5.29, 4.22, 2.64, 1.48], "S281–H283": [1.33, 1.34, 1.34, 2.15, 3.4, 4.53, 5.08]}}, "r²SCAN": {"distance_along_it_angstrom": [0.0, 1.53, 2.92, 4.15, 5.82, 7.45, 8.98], "uncorrected_energy_eV": [0.0, 0.1, 0.16, 1.03, 0.99, 0.9, -1.27], "lengths_angstrom": {"C169–S281": [3.17, 2.76, 2.55, 1.82, 1.82, 1.82, 1.82], "Si171–C181": [2.0, 2.0, 2.0, 2.0, 1.99, 2.02, 2.81], "Si171–H283": [4.51, 5.3, 5.73, 5.11, 4.07, 2.65, 1.48], "S281–H283": [1.33, 1.34, 1.35, 2.32, 3.62, 4.47, 5.08]}}}, "hydrogen's_vibrations_in_r²SCAN": {"moving_atoms_with_all_others_held": ["H283"], "harmonic_modes_per_cm": {"start": [364, 902, 2704], "top": ["86i", 331, 539], "end": [745, 832, 2187]}, "zero_point_energy_to_add_eV": {"barrier": {"H": -0.192, "D": -0.136}, "reverse_barrier": {"H": -0.179, "D": -0.127}, "reaction_energy": {"H": -0.013, "D": -0.009}}}, "rates": {"about": "Estimates as (kT/h) exp(−barrier/kT), with any zero-point term above, and with no entropy or tunnelling. They are for atoms that already lie as at that end, so the supply of a reactant isn't in them. A barrier under 0.15 eV has none, nor has a path with no top between its ends, or an end that is held or that lies over a dip. The isotope ratio is from the harmonic partition functions of the modes above. An error of 0.1 eV is a factor of 18 at 125 °C, and of 6 at 400 °C.", "forward at 125 °C": {"log10_per_second": {"HSE06": 2.4, "HISS": 2.1, "LC-ωPBE": 3.1, "r²SCAN": 2.3, "r²SCAN+rVV10": 2.7, "RPBE": 1.2}, "spread_in_decades": 1.9, "rate_over_that_with_D_for_every_moving_H": 4.7}, "forward at 400 °C": {"log10_per_second": {"HSE06": 6.9, "HISS": 6.7, "LC-ωPBE": 7.3, "r²SCAN": 6.9, "r²SCAN+rVV10": 7.1, "RPBE": 6.2}, "spread_in_decades": 1.1, "rate_over_that_with_D_for_every_moving_H": 2.5}, "reverse at 125 °C": {"log10_per_second": {"HSE06": -14.2, "HISS": -16.8, "LC-ωPBE": -17.2, "r²SCAN": -13.9, "r²SCAN+rVV10": -13.5, "RPBE": -12.8}, "spread_in_decades": 4.4, "rate_over_that_with_D_for_every_moving_H": 3.9}, "reverse at 400 °C": {"log10_per_second": {"HSE06": -2.9, "HISS": -4.5, "LC-ωPBE": -4.7, "r²SCAN": -2.7, "r²SCAN+rVV10": -2.5, "RPBE": -2.1}, "spread_in_decades": 2.6, "rate_over_that_with_D_for_every_moving_H": 2.2}}, "electrons_in_HSE06": {"gap of 4H-SiC, eV": 3.13, "start": {"iao_charges": {"S281": -0.14, "H282": 0.12, "H283": 0.12, "C169": 0.01}, "hirshfeld_spins": {"C169": 0.56}, "localised orbitals over the valence edge of 4H-SiC": [{"eV": -0.17, "spin": "down", "filling": 1.0, "largest_shares": {"S281": 0.57}}, {"eV": 1.2, "spin": "up", "filling": 1.0, "largest_shares": {"C169": 0.44}}]}, "top": {"iao_charges": {"S281": 0.06, "H282": 0.11, "H283": -0.03, "C169": -0.01}, "hirshfeld_spins": {"H283": 0.64, "S281": 0.11}, "localised orbitals over the valence edge of 4H-SiC": [{"eV": -0.15, "spin": "down", "filling": 1.0, "largest_shares": {"S281": 0.54}}, {"eV": 0.04, "spin": "up", "filling": 1.0, "largest_shares": {"S281": 0.33, "H283": 0.29, "C169": 0.07, "C155": 0.07}}, {"eV": 4.14, "spin": "down", "filling": 0.0, "largest_shares": {"H283": 0.31, "S281": 0.07, "C169": 0.05}}]}, "end": {"iao_charges": {"S281": 0.02, "H282": 0.1, "H283": -0.1, "C169": 0.0}, "hirshfeld_spins": {"C181": 0.63}, "localised orbitals over the valence edge of 4H-SiC": [{"eV": -0.06, "spin": "down", "filling": 1.0, "largest_shares": {"S281": 0.58}}, {"eV": 0.1, "spin": "up", "filling": 1.0, "largest_shares": {"C181": 0.49}}, {"eV": 3.04, "spin": "down", "filling": 0.0, "largest_shares": {"C181": 0.42, "Si168": 0.07, "Si180": 0.07}}]}}, "ends_in_HSE06": {"start": [{"atom": "S281", "bonds_angstrom": {"H282": 1.331, "H283": 1.332}, "bond_angles_degrees": [93.8]}, {"atom": "H282", "bonds_angstrom": {"S281": 1.331}}, {"atom": "H283", "bonds_angstrom": {"S281": 1.332}}, {"atom": "C169", "bonds_angstrom": {"C153": 1.572, "C152": 1.58, "C155": 1.58}, "bond_angles_degrees": [117.5, 117.7, 118.4]}], "end": [{"atom": "S281", "bonds_angstrom": {"H282": 1.33, "C169": 1.805}, "bond_angles_degrees": [95.6]}, {"atom": "H282", "bonds_angstrom": {"S281": 1.33}}, {"atom": "H283", "bonds_angstrom": {"Si171": 1.479}}, {"atom": "C169", "bonds_angstrom": {"C152": 1.643, "C155": 1.648, "C153": 1.653, "S281": 1.805}, "bond_angles_degrees": [99.1, 105.6, 111.0, 112.5, 113.1, 114.4]}]}, "near_atoms_in_HSE06_angstrom": {"start": {"H283": [-0.19, -0.81, -0.24], "S281": [0.21, 0.37, -0.72], "O229": [0.64, 1.13, 2.24], "O252": [0.73, -1.46, 2.13], "O264": [-2.05, -0.95, -1.89], "O271": [-2.83, 0.18, 0.38], "H282": [-0.72, 1.06, -0.06], "O246": [1.48, -1.79, -1.75], "Si190": [1.34, 2.28, 1.39], "O280": [2.54, 1.79, 0.43], "O249": [0.06, 2.97, 0.65], "Si214": [-2.94, 0.25, -1.21], "O225": [-2.47, 1.72, -1.76], "C169": [0.51, 1.32, -3.74], "C152": [0.13, -0.2, -3.96], "Si205": [-0.3, 4.3, -0.21], "O241": [-0.41, 4.17, -1.81], "Si167": [-2.41, 2.02, -3.39], "C153": [-0.61, 2.39, -4.01], "O233": [2.42, 3.68, -1.82], "C155": [2.01, 1.76, -3.96], "H182": [-2.44, -4.25, -1.14], "C159": [0.9, -3.36, -3.91], "C157": [-1.98, -2.54, -4.18], "Si171": [-0.93, -3.91, -3.44], "C181": [-2.44, -4.32, -2.22], "Si170": [-0.31, 4.2, -3.45], "Si173": [2.55, 3.53, -3.44], "Si137": [0.1, -0.37, -5.91], "Si138": [-0.74, 2.54, -5.93], "Si140": [2.21, 1.81, -5.9], "C124": [0.53, 1.33, -6.57], "C156": [-1.55, 5.43, -4.15]}, "top, those over 0.1 Å from the start": {"H283": [0.0, 0.0, 0.0], "S281": [0.55, 1.03, -1.8], "O264": [-1.84, -0.83, -1.85], "H282": [1.14, 2.18, -1.46], "O246": [1.39, -1.87, -1.75], "O280": [2.4, 1.7, 0.38], "Si214": [-2.84, 0.28, -1.18], "C169": [0.52, 1.3, -3.59]}, "end, those over 0.1 Å from the start": {"H283": [-0.61, -3.85, -1.94], "S281": [0.57, 1.09, -1.77], "O229": [0.57, 1.06, 2.14], "O264": [-1.8, -0.79, -1.81], "O271": [-2.72, 0.24, 0.42], "H282": [1.19, 2.23, -1.51], "O280": [2.42, 1.74, 0.37], "Si214": [-2.83, 0.3, -1.17], "C169": [0.54, 1.31, -3.56], "H182": [-2.82, -4.33, -1.02], "C159": [1.01, -3.32, -4.04], "C157": [-1.96, -2.58, -4.05], "Si171": [-0.69, -3.84, -3.42], "C181": [-3.05, -4.46, -2.06], "C156": [-1.56, 5.5, -4.05]}}, "other_routes_in_r²SCAN": ["Its top lies 0.30 eV under the given one's, and in it S281–H283 doesn't change as named."], "run_times": ["r²SCAN relaxation in our DFT code (280 atoms): 35 s on 16 vCPUs (AMD EPYC).", "r²SCAN single point with a search for lower states in our DFT code, 5 runs (279 to 282 atoms): 120 to 301 s each on 16 vCPUs (AMD EPYC, Intel Xeon).", "sketches of the reaction's routes from a model of springs: 6 s on 2 vCPUs (AMD EPYC).", "searches for saddles and their ends with a learned potential, and not DFT (282 atoms): 111 s on one shared H100.", "r²SCAN single point in our DFT code, 4 runs (282 atoms): 65 to 150 s each on 16 vCPUs (AMD EPYC, Intel Xeon).", "r²SCAN relaxation of a reaction's end in our DFT code, 9 runs (279 to 282 atoms): 157 to 518 s each on 16 vCPUs (AMD EPYC, Intel Xeon).", "r²SCAN elastic band in our DFT code, 2 runs (282 atoms): 1,946 to 2,624 s each on 16 vCPUs (AMD EPYC).", "HSE06 relaxation in our DFT code (280 atoms): 266 s on 16 vCPUs (AMD EPYC).", "HSE06 single point with a search for lower states in our DFT code, 2 runs (279 to 280 atoms): 27 to 32 s each on one H200.", "HSE06 relaxation of a reaction's end in our DFT code (282 atoms): 19 s on one H100.", "HSE06 relaxation of a reaction's end in our DFT code (282 atoms): 953 s on 16 vCPUs (Intel Xeon).", "HSE06 elastic band in our DFT code (282 atoms): 221 s on one H100.", "HSE06 single point with a search for lower states in our DFT code, 3 runs (282 atoms): 34 to 44 s each on one H100.", "HSE06 relaxation of a reaction's end in our DFT code (279 atoms): 21 s on one H200.", "HISS single point with a search for lower states in our DFT code, 3 runs (282 atoms): 46 to 95 s each on one H100.", "HISS single point with a search for lower states in our DFT code, 2 runs (279 to 280 atoms): 42 to 51 s each on one H200.", "RPBE single point with a search for lower states in our DFT code, 5 runs (279 to 282 atoms): 58 to 350 s each on 16 vCPUs (AMD EPYC, Intel Xeon).", "r²SCAN+rVV10 single point with a search for lower states in our DFT code, 5 runs (279 to 282 atoms): 80 to 401 s each on 16 vCPUs (AMD EPYC, Intel Xeon).", "LC-ωPBE single point with a search for lower states in our DFT code, 3 runs (282 atoms): 64 to 104 s each on one H100.", "LC-ωPBE single point with a search for lower states in our DFT code, 2 runs (279 to 280 atoms): 65 to 71 s each on one H200.", "r²SCAN displacements of hydrogen in our DFT code, 3 runs (282 atoms): 250 to 734 s each on 16 vCPUs (AMD EPYC, Intel Xeon)."]}